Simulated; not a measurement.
{"formula": "BaLaCuS3", "space_group": "Pnma", "property": "refractive index and optical absorption", "method": {"name": "r²SCAN by independent particles, moved to HSE06's gap, without excitons, local fields, phonons or spin–orbit coupling", "program": "dft", "known_error": "In our tests on 54 crystals with direct gaps over 1.2 eV, it missed the refractive index measured below the gap by 3% on average, while Abbe numbers were about a quarter too high, and absorption near the edge was often only half the measured."}, "notes": ["r²SCAN misplaces the f levels of La, so the transitions from or to them are unreliable.", "The onsets share the error of HSE06's gap. In our tests on 80 compounds of Cu or Ag, HSE06 missed the measured gap by 0.35 eV on average, and was usually too narrow.", "The remaining notes are on the crystal's structure and ground state.", "A crystal with this formula and space group has been made, but this one began from another, predicted structure, and needn't have the same arrangement of atoms.", "r²SCAN puts Cu's and Ag's filled d levels too high, so such a compound's gap is typically 0.6 to 1.1 eV too narrow, and can close."], "caution": "The crystal's structure or ground state is in some doubt; see the notes after the results.", "values": {"refractive_index_at_long_wavelengths": 2.48, "electronic_permittivity": 6.13, "refractive_index_at_589_nm": 2.67, "refractive_index_at_589_nm_by_polarisation": {"along a": 2.59, "along b": 2.7, "along c": 2.72}, "birefringence_at_long_wavelengths": 0.106, "birefringence_at_589_nm": 0.129, "abbe_number": null, "onset_of_direct_absorption_at_1_per_μm_eV": 2.57, "onset_above_band_gap_eV": 0.38, "onset_of_direct_absorption_at_10_per_μm_eV": 3.12, "direct_absorption_at_589_nm_per_μm": 0, "efficiency_of_an_ideal_solar_cell_0.5_μm_thick_by_direct_absorption_percent": 10.2}, "structure": {"cell": {"a": 9.167, "b": 4.178, "c": 15.4}, "sites": [["Ba", "4c", 0.0727, 0.25, 0.1984], ["La", "4c", 0.3016, 0.25, 0.9535], ["Cu", "4c", 0.1349, 0.25, 0.6336], ["S", "4c", 0.192, 0.25, 0.7807], ["S", "4c", 0.3426, 0.25, 0.546], ["S", "4c", 0.492, 0.25, 0.1041]], "relaxed_in": "r²SCAN", "starting_structure": "a calculated one from the Open Quantum Materials Database"}, "ground_state": {"method": "r²SCAN", "program": "dft", "energy_above_hull_meV_per_atom": 26, "magnetic_order": "none"}, "notes_on_the_results": {"notes": ["Every transition is moved up by 0.61 eV, which makes the least direct gap 2.19 eV, as in HSE06. That is also its band gap.", "The transition across r²SCAN's least direct gap, at Γ, is forbidden or nearly so: its Kane energy 2|p|²/m is under 0.01 eV. The first transition at that point whose mean Kane energy is 1 eV or more lies 0.97 eV higher.", "Direct absorption that is under 1 per μm, but can still matter in a thick piece, begins at the least direct gap of 2.19 eV.", "Some polarisation reaches 1 per μm at 2.53 eV, and at 2.64 eV all of them do, a spread of 0.11 eV. By axis, it is first reached at 2.53 eV along a, 2.64 eV along b and 2.54 eV along c.", "Up to 9 eV, the mean ε₂, smoothed by 0.1 eV, has peaks of 7.9 at 4.1 eV and 7.0 at 6.6 eV.", "The mean index rises by 0.2066 from 656 to 486 nm, for an Abbe number of 8.1, which doesn't count, since the crystal absorbs at or near those wavelengths.", "Sunlight (AM1.5G) offers 10.7 mA/cm² above the band gap of 2.19 eV, of which a film 500 nm thick on a mirror, with no reflection at its front, absorbs 5.9. With only the radiative loss of a perfect absorber with that gap, a film's efficiency would be 10.2%.", "The remaining notes are on the crystal's structure and ground state.", "The crystal lies 26 meV per atom above another structure of this formula, one from the Materials Project in space group Pnma too but with its atoms arranged differently."]}, "run_times": {"this_property": ["HSE06 single point with band energies (24 atoms, 24 k-points, bands at 4 k-points): 33 s on 32 vCPUs (Intel Xeon).", "r²SCAN single point with independent-particle optics (24 atoms, 36 k-points, 18-point k-mesh for the optics, 292 bands, k·p interpolation between the k-points): 6.4 min on 4 vCPUs (Intel Xeon).", "r²SCAN single point with independent-particle optics (24 atoms, 36 k-points, 1 k-point for the optics, 110 empty bands): 74 s on 4 vCPUs (Intel Xeon).", "Together these used 48 vCPU-minutes."]}}